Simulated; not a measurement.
{"formula": "Li2TiGeO5", "space_group": "P4/nmm", "property": "relaxed structure and ground state", "method": {"name": "HSEsol", "program": "dft", "in_general": "The crystal is relaxed with density functional theory in a plane-wave PAW code, using HSEsol, a hybrid of PBEsol with a quarter of exact exchange at short range, with spin. DFT starts from a learned potential's guess (PET-MAD or PET-OMat) where that lies near the starting structure, and from the starting structure too where the guess goes far. A few collinear magnetic orders are tried wherever a moment survives, and the relaxation keeps the starting symmetry unless such an order lowers it. All this is at 0 K, for perfectly ordered crystals, without zero-point energy, spin–orbit coupling, a Hubbard U or long-range dispersion forces. Here r²SCAN relaxes each crystal first and searches its magnetic orders. HSEsol then relaxes it again on a coarser k-mesh, and its energy is corrected to the usual mesh by the change that r²SCAN shows between the two. In HSE06, where we tested it, that leaves an error of about 2 meV per atom in an insulator, and up to 20 in a metal. Where both functionals give a crystal no moments and a gap of over 0.15 eV, and r²SCAN shows that the coarser mesh displaces its structure, that is corrected in the same way.", "caveats": ["HSEsol keeps HSE06's screening length, which HSE06's authors chose partly by its agreement with 13 solids' measured band gaps, and this crystal may have been among them."]}, "structure": {"origin_choice": 2, "cell": {"a": 6.561, "c": 4.375}, "sites": [["Li", "4d", 0, 0, 0], ["Ti", "2c", 0.25, 0.25, 0.3896], ["Ge", "2b", 0.75, 0.25, 0.5], ["O", "2c", 0.25, 0.25, 0.775], ["O", "8i", 0.25, 0.5361, 0.2661]], "relaxed_in": "HSEsol", "starting_structure": "a calculated one from the Materials Project", "before_relaxation": {"space_group": "P4/nmm", "origin_choice": 2, "cell": {"a": 6.659, "c": 4.553}, "sites": [["Li", "4d", 0, 0, 0], ["Ti", "2c", 0.25, 0.25, 0.3956], ["Ge", "2b", 0.75, 0.25, 0.5], ["O", "2c", 0.25, 0.25, 0.7726], ["O", "8i", 0.25, 0.5364, 0.2685]]}}, "values": {"volume_Å3_per_atom": 10.46, "density_g_per_cm3": 3.78, "formation_energy_eV_per_atom": -2.491, "band_gap_eV": 5.62, "least_direct_gap_eV": 5.95, "magnetic_order": "none"}, "notes_on_the_results": {"notes": ["Relaxed Li₂TiGeO₅: space group P4/nmm, 18 atoms in the primitive cell, 10.46 Å³ per atom, 3.78 g/cm³", "Neighbours: Li has 6 O (4 at 2.03 and 2 at 2.52 Å). Ti has 5 O (1 at 1.69 and 4 at 1.95 Å) [TiO₅ square pyramid]. Ge has 4 O at 1.74 Å [GeO₄ tetrahedron]. O1 has 1 Ti at 1.69 Å and 4 Li at 2.52 Å. O2 has 1 Ge at 1.74 Å, 1 Ti at 1.95 Å and 2 Li at 2.03 Å. The shortest Li–Ti distance is 2.88 Å, Li–Ge 3.19 Å, Li–Li 3.28 Å and Ti–Ge 3.32 Å.", "Formation energy: −2.491 eV per atom, from bcc Li (space group Im-3m), ω-Ti (space group P6/mmm, ferrimagnetic in the lowest state that our search found in HSEsol, unlike the real metal; HSEsol puts this form 27 meV per atom lower than hcp Ti), Ge (space group Fd-3m) and O₂ molecules.", "Magnetism: no moments.", "r²SCAN had relaxed the crystal to 10.73 Å³ per atom.", "Band gap (HSEsol): 5.62 eV, indirect, from Γ to M. The least direct gap is 5.95 eV, at Γ. On this structure r²SCAN's gap is 4.24 eV, and its least direct gap is 4.50 eV."]}, "run_times": {"this_calculation": ["r²SCAN single point, 4 runs (18 atoms): from 5 s (16 k-points) to 15 s (48 k-points, spin-polarised) on 4 vCPUs (Intel Xeon), summing to 43 s.", "r²SCAN relaxation (18 atoms, 48 k-points, 5 steps): 12 s on 4 vCPUs (Intel Xeon).", "HSEsol relaxation (18 atoms, 16 k-points, 6 steps): 3.8 min on 16 vCPUs (Intel Xeon).", "r²SCAN single point with band energies, 3 runs (18 atoms, 48 k-points): from 6 s (bands at 12 k-points) to 14 s (bands at 60 k-points) on 4 vCPUs (Intel Xeon), summing to 26 s.", "HSEsol single point with band energies (18 atoms, 45 k-points, bands at 5 k-points): 35 s on 16 vCPUs (AMD EPYC).", "Together these used 76 vCPU-minutes."]}}